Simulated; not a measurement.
{"material": "amorphous Si₅₉B₃₀Ca₆Ba₅ oxynitride with 8% N", "family": "silicate glasses and oxynitrides", "design": {"base": "Si", "second": "B", "second_percent": 30, "third": "Ba", "third_percent": 5, "fourth": "Ca", "fourth_percent": 6, "nitrogen": 8}, "nominal_atomic_percent": {"B": 11.22, "Ba": 1.87, "Ca": 2.24, "N": 5.01, "O": 57.58, "Si": 22.07}, "method": "One cell of this glass, which learned potentials quenched from the melt and DFT then relaxed. One cell's values scatter about the glass's. Springs kept the hot anions from pairing. So fast a quench leaves more disorder than a real glass has, and the composition may really crystallise or unmix. VASP then calculated the cells in r²SCAN+rVV10 at one k-point, without spin. A cell counts as relaxed if no force is over 0.15 eV/Å. A learned potential proposes how the ions follow a strain or a field, and directions in which it slides are pinned. That can leave one cell's modulus a fifth too high. The moduli are Voigt's averages, an upper bound. Neighbours are counted within 1.32 times the cation's usual distance to its three nearest anions, and their means are over the cations. The mean bond length averages each kind of bond's median. The formation energy is from the elements' crystals and molecules, whose runs had their own cutoff and k-meshes, with no correction. The electrons' responses are plain r²SCAN's. The spectrum is of independent electrons on a finer mesh, with the empty bands raised by HSE06's shift. Tauc's line is fitted where α is 30,000 to 200,000 per cm, and no gap is given where it ends well below the cells' lowest transitions. The index is at 633 nm, from ε∞ in a finite field, with that spectrum's dispersion.", "check_against_measurements": {"summary": "Against measurements on dense films and bulk glasses of oxides and oxynitrides, this method's mean error, and its root-mean-square error in a change, were: density 1% low and 5% (45 cases); Young's modulus 18% low and 21% (29 cases); index 1% high and 3% (34 cases); dielectric constant κ 3% low and 37% (76 cases); Tauc gap 13% low and 23% (31 cases, and 1 with no value). Over amorphous materials of all sorts, they were 1% high and 2% for 50 bond lengths, and 1% high and 13% for 53 coordination numbers. No formation energy or thermal conductivity was compared.", "properties": {"density": {"bar": "met", "least_change_taken_as_resolved": "12%"}, "Young's modulus": {"bar": "missed, with an error in a change of 21% (23% among films), against a bar of 11% and 64% for predicting no change", "least_change_taken_as_resolved": "26%"}, "refractive index": {"bar": "missed, with an error in a change of 4.1% among films, against a bar of 3.5% and 19% for predicting no change", "least_change_taken_as_resolved": "7%"}, "dielectric constant κ": {"bar": "missed, with an error in a change of 37% (45% among films), against a bar of 15% and 90% for predicting no change", "least_change_taken_as_resolved": "57%"}, "Tauc gap": {"bar": "missed, with an error in a change of 23%, against a bar of 9% and 39% for predicting no change", "least_change_taken_as_resolved": "26%"}, "mean bond length": {"bar": "missed, with an error in a change of 2.7% among films, against a bar of 2% and 22% for predicting no change", "least_change_taken_as_resolved": "4%"}, "mean coordination number": {"bar": "missed, with an error in a change of 13% (15% among films), against a bar of 10% and 69% for predicting no change", "least_change_taken_as_resolved": "17%"}}}, "caution": "Some of these results are doubtful; see the notes after them.", "atoms_in_the_cell": {"B": 11, "Ba": 2, "Ca": 2, "N": 5, "O": 57, "Si": 22}, "density_g_per_cm3": 2.478, "youngs_modulus_gpa": 50.556, "mean_coordination": 4.027, "mean_bond_length_angstrom": 1.78, "formation_energy_ev_per_atom": -2.719, "bulk_modulus_gpa": 32.385, "shear_modulus_gpa": 20.388, "failures": [], "structure_from_the_learned_potential": {"cubic_cell_side_angstrom": 11.193, "positions_angstrom": {"B": [[0.616, 5.865, 8.597], [4.258, 4.515, 10.94], [1.847, 9.541, 10.24], [3.958, 0.611, 4.486], [6.518, 5.283, 10.933], [10.938, 1.149, 2.652], [3.679, 2.413, 9.871], [10.282, 5.818, 1.707], [7.81, 7.319, 10.186], [5.369, 10.29, 6.003], [6.508, 3.062, 7.805]], "Ba": [[4.185, 7.545, 9.82], [2.406, 0.703, 7.501]], "Ca": [[1.339, 8.306, 7.254], [4.92, 3.159, 5.372]], "N": [[5.226, 5.292, 0.384], [0.458, 4.671, 9.496], [5.725, 4.178, 7.544], [10.169, 2.095, 3.453], [1.177, 9.342, 5.044]], "O": [[3.838, 1.057, 9.829], [0.497, 0.815, 5.478], [6.368, 10.539, 6.91], [5.36, 9.05, 5.441], [2.694, 0.198, 4.061], [0.18, 11.146, 3.154], [9.45, 2.095, 5.998], [0.259, 1.513, 1.435], [7.922, 10.606, 0.612], [4.758, 1.49, 3.939], [2.9, 1.175, 1.085], [4.39, 0.021, 5.763], [10.688, 6.394, 7.847], [10.329, 7.877, 4.133], [0.943, 8.563, 2.334], [9.109, 4.889, 9.173], [8.299, 2.707, 1.753], [0.034, 6.494, 0.971], [5.055, 7.85, 1.061], [6.272, 5.839, 2.673], [9.616, 2.959, 10.749], [8.38, 8.934, 2.572], [0.497, 3.435, 5.17], [2.928, 4.635, 4.551], [1.517, 9.883, 9.006], [9.203, 6.528, 2.157], [1.496, 6.758, 4.103], [3.076, 5.125, 10.545], [6.337, 5.105, 5.203], [10.361, 2.561, 8.36], [6.531, 10.777, 9.489], [2.548, 2.921, 9.27], [8.334, 4.327, 3.741], [7.925, 6.951, 4.347], [7.891, 3.12, 7.807], [5.585, 6.889, 7.085], [7.393, 4.285, 11.073], [8.425, 0.613, 7.958], [3.566, 8.514, 7.306], [8.699, 7.475, 9.166], [5.285, 0.015, 0.546], [6.827, 6.344, 10.09], [4.501, 3.187, 10.623], [7.788, 8.094, 0.083], [1.95, 2.746, 3.057], [2.977, 10.059, 10.925], [2.839, 2.436, 5.712], [1.307, 8.425, 10.887], [7.215, 1.689, 10.803], [1.772, 6.469, 8.456], [5.969, 1.749, 7.922], [1.622, 3.403, 0.47], [8.02, 5.951, 7.072], [3.659, 6.127, 2.555], [3.914, 6.958, 5.076], [10.156, 9.02, 0.643], [10.344, 4.476, 1.98]], "Si": [[6.731, 0.155, 11.008], [1.728, 2.207, 1.548], [10.744, 2.105, 5.062], [8.118, 2.89, 0.181], [2.04, 3.271, 4.621], [4.56, 7.871, 6.24], [8.578, 9.178, 0.98], [6.815, 0.342, 8.078], [1.192, 10.881, 4.423], [0.727, 8.196, 3.919], [1.847, 4.093, 10.229], [3.001, 6.171, 4.025], [9.312, 3.445, 2.769], [6.442, 5.518, 6.832], [7.241, 5.545, 3.92], [9.102, 6.187, 8.235], [8.968, 7.636, 3.339], [10.202, 3.761, 9.476], [5.045, 6.437, 1.719], [0.303, 8.131, 0.921], [3.751, 0.238, 0.085], [9.05, 2.048, 7.544]]}}, "structure_relaxed_by_dft": {"cubic_cell_side_angstrom": 11.159, "positions_angstrom": {"B": [[0.635, 5.834, 8.529], [4.246, 4.529, 10.923], [1.854, 9.514, 10.201], [3.959, 0.622, 4.35], [6.517, 5.31, 10.927], [10.869, 1.125, 2.676], [3.706, 2.423, 9.842], [10.237, 5.799, 1.707], [7.802, 7.342, 10.12], [5.392, 10.228, 5.925], [6.447, 3.011, 7.796]], "Ba": [[4.157, 7.528, 9.781], [2.594, 0.601, 7.439]], "Ca": [[1.32, 8.288, 7.241], [4.939, 3.112, 5.278]], "N": [[5.203, 5.339, 0.372], [0.466, 4.649, 9.43], [5.684, 4.125, 7.49], [10.133, 2.086, 3.486], [1.157, 9.284, 5.045]], "O": [[3.855, 1.061, 9.836], [0.5, 0.799, 5.501], [6.28, 10.398, 6.962], [5.352, 8.989, 5.354], [2.673, 0.157, 4.07], [0.137, 11.085, 3.182], [9.401, 2.102, 6.015], [0.212, 1.475, 1.446], [7.942, 10.643, 0.632], [4.669, 1.534, 3.739], [2.861, 1.151, 1.107], [4.537, 0.08, 5.596], [10.664, 6.361, 7.781], [10.299, 7.842, 4.058], [1.01, 8.533, 2.327], [9.084, 4.893, 9.145], [8.268, 2.69, 1.784], [0.032, 6.479, 0.984], [5.048, 7.896, 1.085], [6.26, 5.839, 2.65], [9.592, 2.987, 10.756], [8.321, 8.921, 2.556], [0.509, 3.417, 5.202], [2.938, 4.595, 4.524], [1.526, 9.856, 8.967], [9.131, 6.505, 2.117], [1.464, 6.693, 4.088], [3.043, 5.116, 10.551], [6.272, 5.111, 5.176], [10.305, 2.517, 8.377], [6.499, 10.739, 9.512], [2.587, 2.923, 9.208], [8.308, 4.328, 3.768], [7.893, 6.947, 4.342], [7.831, 3.062, 7.878], [5.536, 6.864, 7.083], [7.393, 4.324, 11.109], [8.377, 0.553, 7.916], [3.571, 8.586, 7.264], [8.675, 7.481, 9.079], [5.28, 0.037, 0.607], [6.829, 6.354, 10.063], [4.528, 3.214, 10.579], [7.79, 8.147, 0.03], [1.894, 2.734, 3.046], [2.986, 10.027, 10.892], [2.872, 2.392, 5.673], [1.316, 8.391, 10.842], [7.176, 1.729, 10.771], [1.795, 6.444, 8.396], [5.915, 1.684, 7.872], [1.58, 3.343, 0.428], [7.974, 5.907, 7.033], [3.65, 6.132, 2.554], [3.85, 6.928, 5.099], [10.155, 9.018, 0.682], [10.315, 4.465, 2.017]], "Si": [[6.715, 0.192, 11.015], [1.677, 2.18, 1.54], [10.712, 2.091, 5.094], [8.092, 2.91, 0.212], [2.038, 3.24, 4.61], [4.541, 7.86, 6.215], [8.568, 9.195, 0.974], [6.77, 0.282, 8.072], [1.167, 10.825, 4.434], [0.736, 8.15, 3.902], [1.847, 4.066, 10.174], [2.979, 6.136, 4.017], [9.282, 3.433, 2.801], [6.388, 5.486, 6.811], [7.206, 5.542, 3.913], [9.077, 6.171, 8.176], [8.917, 7.617, 3.304], [10.167, 3.752, 9.456], [5.03, 6.47, 1.721], [0.331, 8.11, 0.928], [3.748, 0.237, 0.123], [8.997, 2.012, 7.561]]}}, "notes_on_the_results": {"known_limit": "Over the 6 cells of amorphous Si₅₉B₃₀Ca₆Ba₅ oxynitride with 8% N, 5 of the 66 B atoms have only two neighbours. The learned potential's fast quench often leaves such atoms, so boron's coordination here, and the properties that depend on it, needn't be a real glass's."}, "run_times": ["melt and quench on the learned potential PET-MAD-S 1.6 (with VASP's single points, to correct its pressure), 6 runs (99 to 101 atoms): 5,141 to 7,441 s each on 4 vCPUs (AMD EPYC, Intel Xeon).", "r²SCAN+rVV10 relaxation in VASP, 6 runs (99 to 101 atoms): 259 to 1,648 s each on 16 vCPUs (AMD EPYC, Intel Xeon).", "r²SCAN response to a field in VASP, 4 runs (99 to 101 atoms): 1,731 to 2,262 s each on 16 vCPUs (AMD EPYC).", "r²SCAN+rVV10 force constants in VASP, 4 runs (99 to 101 atoms): 600 to 672 s each on 16 vCPUs (AMD EPYC).", "r²SCAN+rVV10 elastic constants in VASP, 5 runs (99 atoms): 709 to 1,390 s each on 16 vCPUs (AMD EPYC, Intel Xeon).", "HSE06 levels in VASP, 4 runs (99 to 101 atoms): 162 to 243 s each on 16 vCPUs (AMD EPYC, Intel Xeon).", "r²SCAN optical spectrum in VASP, 4 runs (99 to 101 atoms): 506 to 793 s each on 16 vCPUs (AMD EPYC, Intel Xeon).", "r²SCAN+rVV10 elastic constants in VASP, with no result: 905 s on 16 vCPUs (AMD EPYC).", "r²SCAN response to a field in VASP (again, by damped steps, as the Born charges had missed their sum rule) (99 atoms): 1,282 s on 16 vCPUs (Intel Xeon)."]}